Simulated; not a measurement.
{"material": "amorphous Ge₃₁Se₆₉", "nominal_atomic_percent": {"Ge": 31.0, "Se": 69.0}, "how_its_cells_were_made": "A learned potential (a NEP) cooled 6 melts of about 100 atoms (starting temperature 1200 K) at 0.7 K/ps, under 0.3 GPa, and another, PET-MAD, annealed them. VASP, in r²SCAN+rVV10 without spin, then relaxed each glass's atoms and volume at 0 K. The melts were cooled under a load, which was chosen to bring six trial glasses near their measured densities. So fast a quench leaves more disorder than a real glass has, and the composition may really crystallise or unmix.", "cell": "Number 4 of 6. One cell's values scatter about the glass's.", "atoms_in_the_cell": {"Ge": 31, "Se": 69}, "structure": {"method": "A learned potential's quench, last relaxed in r²SCAN+rVV10 by our DFT code.", "cubic_cell_side_angstrom": 14.496, "positions_angstrom": {"Ge": [[6.91, 0.87, 9.76], [6.91, 5.93, 12.61], [8.49, 12.17, 1.08], [0.42, 5.57, 11.64], [6.35, 13.79, 3.27], [3.7, 5.71, 11.03], [11.63, 12.1, 5.42], [12.86, 9.23, 5.55], [12.4, 5.55, 5.54], [5.34, 8.77, 7.02], [9.23, 8.86, 11.33], [6.21, 4.2, 3.73], [8.21, 9.32, 7.91], [2.33, 11.89, 11.08], [12.87, 3.15, 7.53], [1.79, 8.91, 10.81], [0.51, 8.17, 3.06], [13.24, 3.34, 14.02], [4.46, 5.55, 5.67], [6.24, 9.34, 1.04], [1.34, 1.35, 13.92], [3.02, 2.51, 4.47], [7.78, 5.7, 0.95], [3.25, 8.96, 1.85], [3.57, 0.24, 11.23], [13.33, 13.78, 13.98], [0.15, 0.36, 5.47], [3.43, 13.53, 5.32], [10.23, 1.39, 9.57], [9.12, 13.29, 7.49], [10.85, 10.9, 12.97]], "Se": [[8.99, 5.13, 13.44], [9.12, 0.21, 5.55], [1.0, 1.61, 3.62], [4.64, 1.5, 9.52], [13.29, 5.23, 3.31], [0.74, 3.63, 10.3], [1.26, 10.24, 2.15], [5.47, 6.45, 3.71], [4.51, 12.64, 11.74], [6.52, 0.41, 1.17], [3.71, 10.18, 6.03], [12.94, 10.9, 7.19], [6.19, 3.95, 6.09], [6.85, 0.62, 5.24], [8.17, 7.96, 1.6], [8.79, 0.0, 0.74], [7.08, 8.28, 12.21], [11.17, 14.0, 8.48], [1.1, 13.64, 0.25], [12.36, 10.51, 3.65], [11.28, 3.44, 5.79], [7.23, 13.18, 8.92], [3.98, 8.02, 10.64], [2.02, 10.59, 9.14], [4.9, 12.17, 6.58], [7.38, 8.07, 6.04], [8.3, 2.4, 8.62], [0.05, 1.44, 7.6], [7.88, 11.94, 3.36], [14.48, 7.47, 10.28], [12.65, 12.34, 12.23], [2.35, 5.68, 13.0], [13.89, 5.29, 7.37], [11.21, 3.0, 0.59], [9.15, 11.26, 11.36], [3.41, 1.87, 12.97], [5.61, 5.43, 0.07], [10.56, 11.0, 0.84], [9.69, 0.47, 11.74], [11.19, 8.57, 12.66], [1.24, 12.77, 5.77], [11.12, 7.53, 5.73], [7.46, 1.14, 12.05], [5.84, 4.7, 10.9], [2.33, 4.54, 5.45], [12.92, 5.36, 12.88], [2.57, 4.64, 9.2], [6.79, 11.26, 14.25], [1.41, 14.02, 10.56], [4.56, 2.8, 2.67], [11.86, 3.1, 9.73], [9.72, 8.0, 9.19], [12.94, 7.29, 2.27], [4.33, 8.81, 14.22], [2.36, 6.83, 2.49], [3.78, 1.18, 6.26], [13.76, 1.36, 12.58], [0.78, 3.25, 0.74], [5.12, 9.81, 3.07], [9.21, 11.08, 6.62], [1.46, 10.36, 12.68], [12.1, 1.51, 2.28], [4.0, 13.42, 3.03], [8.32, 4.09, 2.64], [0.46, 8.12, 5.44], [12.5, 14.43, 4.74], [11.75, 13.9, 1.25], [6.15, 9.86, 8.96], [3.86, 6.97, 7.44]]}}, "density": {"method": "The volume that VASP's r²SCAN+rVV10 gave after the learned potential's quench.", "known_error": "It was about 4% under the measured density in 32 chalcogenide glasses and films.", "g_per_cm3": 4.2}, "thermal_conductivity": {"method": "Calculated by the harmonic theory of Allen and Feldman, in r²SCAN+rVV10 without spin, by our plane-wave PAW DFT code. That relaxed the cell's atoms again at its volume, to 0.003 eV/Å, and found its force constants by perturbation theory, at 300 eV and Γ. They were interpolated to 4×4×4 wavevectors, with the long-ranged forces of the Born charges. A mode's diffusivity sums its couplings to the others by the heat flux, and we gave that sum's delta function a Gaussian's standard deviation of 0.41 meV, which is four spacings of the lower half of the modes. The modes have Bose–Einstein statistics, and the structure is frozen at every temperature. Anharmonicity, the long free paths of sound waves, any electrons' heat and a film's interfaces are left out.", "known_error": "It usually reads low, and it failed its check on changes. For about 35 chalcogenide glasses and films at room temperature, it gave a median of about 0.75 of the measured value, and 0.6 to 1.15 for eight in ten. Most bulk selenides read about 0.7, as did Ge₂Sb₂Te₅, the best-measured film, while one laboratory's films and two Te-rich glasses mostly read high. It followed the changes among bulk Ge–Ga–Se glasses, but among like tellurides it did worse than assuming none. Other temperatures are unchecked, and many such glasses soften or crystallise below 600 K.", "at_300_k_w_per_m_k": 0.146, "along_x_y_and_z_at_300_k_w_per_m_k": [0.144, 0.172, 0.123], "by_temperature_w_per_m_k": {"100 K": 0.126, "150 K": 0.137, "200 K": 0.142, "250 K": 0.145, "300 K": 0.146, "400 K": 0.148, "500 K": 0.149, "600 K": 0.149}}, "dielectric_response": {"method": "Perturbation theory in r²SCAN+rVV10 by our DFT code, on one shifted k-point, with the ions' part from the harmonic modes at Γ. One soft mode can dominate that part in a cell.", "known_error": "These weren't checked against measurements, and defect levels in a quenched cell's gap can inflate them. In 99 chalcogenide cells the electronic constant was a median 6% above that of a method in VASP, and the static one 9%. In this cell, the program warned that the k-points may be too few for this response.", "electronic_dielectric_constant": 6.4, "static_dielectric_constant": 8.84, "mean_born_charges_e": {"Ge": 2.36, "Se": -1.06}}, "run_times": ["r²SCAN+rVV10 relaxation, perturbation theory with a field and Allen–Feldman sums in our DFT code (100 atoms): 1,078 s on 16 vCPUs (AMD EPYC)."]}